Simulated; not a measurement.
{"material": "amorphous SiO₂/largely crystalline HfO₂ with an oxide layer of 50% Sn and 50% Sr", "family": "dipole layers between amorphous silica and largely crystalline hafnia", "design": {"dopant": "Sr", "codopant": "Sn", "share": 50}, "added_cations_1e14_per_cm2": {"Sn": 3.63, "Sr": 3.63}, "method": "Learned potentials made this structure. NEP89 quenched the two films, and PET-MAD relaxed them, and then, with every mass set to 25 u, melted the middle of the stack at 5000 K, held it at 3200 K for 4.5 ps, cooled it to 1400 K in 9 ps and then to 100 K, and relaxed it. r²SCAN at 500 eV (PAW, Γ point, dipole correction) then relaxed it for up to 12 steps, towards 0.12 eV/Å. Atoms tagged 0 stayed where the potentials put them, and those tagged 2 moved as one body. The undoped stacks' and crystalline oxides' values were calculated beforehand in the DFT code, with the same PAW files. A threshold shift is the vacuum step of a blank, which is the same stack with a layer of HfO₂, less this stack's.", "check_against_measurements": "This method missed its check: for six elements, differences between mean shifts were 0.32 V off, where 0.25 was allowed and predicting no change gives 0.44. That supports a large change's direction, and not its size. The other quantities are unchecked. No measured shift was compared for Sn. Measured with Sr alone, in other stacks: the most negative of five caps of unknown dose (Kirsch et al., Applied Physics Letters, 2008), whose shifts were 0.25 to 0.6 V in size (Sivasubramani et al., VLSI Symposium 2007).", "limits": "There is no silicon channel, gate metal or fixed charge, and the layer was put at the interface by hand. The potentials have no explicit long-range electrostatics. PET-MAD's energies favour large dipoles more than r²SCAN's do, so it probably exaggerates differences between layers. The slab's free faces can set its gap. The melt's height is fixed by an assumed volume for each oxide, which the added thickness mostly repeats.", "note": "This is one small glass. Its step scatters from glass to glass by 0.6 to 1.2 V, depending on the layer, so only the mean of many is a prediction. A state's shares are as the DFT code divides it among the atoms, and another division would give other shares.", "zero_of_the_shifts": "The blank only adds HfO₂ to HfO₂, which should shift nothing, yet its vacuum step lies 0.26 ± 0.05 V from that of the stack with no layer, for an unknown cause. So the zero of these shifts is unsure by about that much, and those from the blank were mostly more negative than the measured ones.", "threshold_shift_of_all_cells_V": {"mean": -0.624, "standard_error": 0.077, "cells": 123, "mean_from_the_stack_with_no_layer": -0.378}, "r2SCAN": {"vacuum_step_hafnia_less_silica_eV": -0.682, "slab_gap_eV": 2.723, "highest_filled_state_shares": {"O": 0.95, "Si": 0.01, "Hf": 0.0, "Sn": 0.01, "Sr": 0.03}, "lowest_empty_state_shares": {"O": 0.6, "Si": 0.03, "Hf": 0.03, "Sn": 0.31, "Sr": 0.03}, "threshold_shift_V": -0.926, "largest_force_left_eV_per_angstrom": 0.066, "dopants": {"Sn": {"effective_coordination_number": 4.83, "oxygen_bond_angstrom": 2.022, "share_of_its_oxygens_on_Si": 0.31, "share_of_its_oxygens_on_Hf": 0.44}, "Sr": {"effective_coordination_number": 5.12, "oxygen_bond_angstrom": 2.522, "share_of_its_oxygens_on_Si": 0.25, "share_of_its_oxygens_on_Hf": 0.65}}, "Si_O_Si_bridges": 45, "oxygens_on_one_Si": 6, "O_O_bonds": 0}, "structure_from_the_learned_potentials": {"cell_angstrom": [10.5, 10.5, 29.0], "elements": "O O O Si O Si O Si O O O Si Si O Si O Si O O Si O O O Si Si O O O Si Si O Si O Si O Si O Si O Si O O Si O Si O O O O Si O O O O O O O O O O Si O Si O Si O O O O O Si O Hf Hf O Hf O O O O O O Hf O Hf Hf O Hf O Hf O O O O O Hf Hf Hf O O Hf O Hf O O O O Hf Hf O O O Hf O O O Hf O O Hf O O O Hf O O O O O O Hf O Hf O O O Hf O O Hf O O Hf O Sn Sn O O O Sr O O O Sr O Sn O Sr O O Sn Sr O O", "tags": "11101001101000111110100100000011100101010110010010110101001111001000111022211212212212111122111211121212112121212212112221222121211121221212122111111111111111111111", "positions_angstrom": [[2.68, 5.501, 9.8], [3.778, 0.637, 12.248], [4.712, 0.136, 9.789], [3.048, 6.274, 8.426], [3.451, 8.667, 11.343], [3.704, 4.766, 5.96], [3.866, 1.414, 7.471], [3.587, 10.249, 10.901], [10.146, 7.804, 12.1], [5.513, 8.206, 5.346], [4.935, 5.258, 12.173], [8.765, 9.824, 6.278], [5.03, 0.634, 8.288], [2.208, 0.648, 5.522], [0.763, 7.107, 12.998], [5.817, 9.482, 12.488], [5.629, 7.06, 9.01], [8.15, 9.082, 11.208], [8.333, 1.811, 9.878], [8.962, 6.721, 6.47], [4.28, 7.342, 13.52], [8.94, 5.704, 7.749], [10.147, 10.12, 5.434], [3.019, 7.757, 12.583], [7.987, 1.631, 8.265], [7.657, 6.452, 5.499], [0.04, 3.918, 8.907], [5.44, 9.821, 7.396], [5.764, 9.775, 5.789], [8.961, 4.293, 8.546], [1.812, 8.344, 13.58], [6.723, 8.515, 11.597], [0.319, 1.28, 9.046], [3.611, 1.467, 5.87], [2.461, 5.691, 5.358], [5.538, 6.376, 13.176], [8.666, 0.412, 7.468], [8.129, 3.068, 10.923], [1.766, 6.825, 7.604], [0.918, 10.262, 9.104], [6.324, 6.992, 7.543], [8.29, 4.426, 9.981], [2.847, 3.891, 9.86], [6.371, 1.542, 8.338], [6.106, 6.777, 5.938], [10.115, 10.482, 12.31], [8.414, 3.063, 7.616], [5.112, 5.533, 5.534], [2.23, 10.482, 10.026], [1.471, 6.856, 5.995], [6.135, 8.08, 10.135], [10.413, 9.291, 9.908], [4.819, 0.511, 5.194], [4.277, 3.469, 10.414], [8.879, 8.308, 6.875], [5.717, 5.558, 9.688], [3.632, 4.993, 7.581], [3.628, 3.132, 5.548], [2.053, 6.495, 12.161], [1.647, 3.16, 10.796], [9.729, 9.238, 11.4], [6.805, 7.121, 12.522], [1.202, 9.896, 5.94], [1.726, 8.403, 5.461], [5.484, 4.456, 10.862], [1.096, 9.805, 7.545], [4.09, 7.516, 8.624], [7.354, 10.024, 5.462], [6.599, 3.424, 11.37], [2.353, 3.04, 8.563], [0.951, 2.704, 9.316], [10.402, 6.494, 5.728], [4.09, 9.373, 23.372], [9.347, 9.368, 23.384], [5.237, 0.62, 23.806], [2.948, 9.155, 19.365], [6.837, 3.958, 20.162], [0.311, 2.368, 21.988], [8.227, 7.44, 16.268], [5.562, 5.872, 21.987], [5.233, 4.123, 23.801], [0.905, 7.518, 16.226], [4.086, 5.869, 23.372], [8.093, 2.368, 21.801], [8.057, 9.572, 19.73], [1.428, 0.62, 22.27], [9.272, 4.018, 19.661], [0.219, 3.975, 18.273], [9.607, 6.254, 18.42], [8.064, 5.75, 19.552], [0.314, 9.37, 21.989], [8.088, 5.872, 21.8], [4.016, 4.347, 19.556], [2.851, 4.682, 14.781], [1.487, 4.148, 20.109], [1.423, 7.619, 22.266], [8.182, 2.24, 19.666], [2.778, 2.505, 19.694], [9.82, 9.019, 19.002], [2.797, 0.625, 23.745], [1.373, 5.64, 15.816], [10.49, 7.614, 23.799], [2.705, 5.952, 19.577], [5.232, 7.62, 23.803], [7.222, 7.66, 19.943], [6.707, 5.455, 18.058], [8.051, 0.62, 23.763], [5.622, 3.772, 18.504], [4.087, 2.369, 23.374], [7.431, 9.969, 17.821], [2.836, 5.866, 21.783], [4.401, 1.967, 18.764], [1.424, 4.118, 22.267], [2.842, 9.381, 21.784], [5.024, 3.331, 16.617], [5.568, 9.373, 21.992], [0.288, 0.458, 18.544], [4.466, 9.796, 18.138], [2.793, 4.121, 23.74], [9.345, 2.366, 23.384], [0.308, 5.867, 21.984], [1.87, 5.312, 17.8], [8.047, 7.621, 23.757], [6.678, 4.121, 22.283], [10.49, 4.117, 23.802], [1.889, 0.59, 20.09], [2.84, 2.368, 21.783], [0.573, 1.574, 14.225], [2.794, 7.622, 23.735], [1.715, 9.63, 17.935], [9.775, 8.028, 17.233], [1.428, 2.311, 18.213], [9.342, 5.866, 23.383], [9.46, 0.704, 20.064], [8.047, 4.119, 23.757], [8.097, 9.378, 21.802], [4.858, 0.908, 17.029], [10.494, 0.617, 23.804], [1.693, 7.626, 20.153], [6.682, 0.621, 22.287], [10.406, 4.458, 16.331], [5.567, 2.37, 21.993], [6.677, 7.621, 22.284], [3.468, 0.919, 15.767], [9.294, 1.538, 13.406], [4.685, 4.02, 14.881], [0.202, 6.058, 14.066], [9.469, 2.076, 17.935], [5.958, 5.559, 14.54], [5.992, 7.865, 17.522], [3.949, 7.348, 18.944], [4.798, 2.588, 13.598], [6.231, 0.468, 15.472], [2.315, 2.509, 13.075], [6.929, 2.202, 17.958], [8.141, 0.983, 16.597], [7.464, 1.159, 12.697], [1.528, 10.124, 15.358], [6.884, 0.678, 20.241], [9.876, 10.248, 16.657], [5.707, 0.774, 13.427], [8.442, 5.265, 15.188], [8.416, 2.28, 15.131], [9.233, 3.089, 12.096]]}, "structure_after_r2SCAN": {"cell_angstrom": [10.5, 10.5, 29.0], "elements": "O O O Si O Si O Si O O O Si Si O Si O Si O O Si O O O Si Si O O O Si Si O Si O Si O Si O Si O Si O O Si O Si O O O O Si O O O O O O O O O O Si O Si O Si O O O O O Si O Hf Hf O Hf O O O O O O Hf O Hf Hf O Hf O Hf O O O O O Hf Hf Hf O O Hf O Hf O O O O Hf Hf O O O Hf O O O Hf O O Hf O O O Hf O O O O O O Hf O Hf O O O Hf O O Hf O O Hf O Sn Sn O O O Sr O O O Sr O Sn O Sr O O Sn Sr O O", "tags": "11101001101000111110100100000011100101010110010010110101001111001000111022211212212212111122111211121212112121212212112221222121211121221212122111111111111111111111", "positions_angstrom": [[2.677, 5.48, 9.781], [3.746, 0.596, 12.207], [4.701, 0.128, 9.775], [3.048, 6.274, 8.426], [3.442, 8.632, 11.267], [3.704, 4.766, 5.96], [3.866, 1.414, 7.471], [3.569, 10.218, 10.861], [10.143, 7.707, 11.908], [5.513, 8.206, 5.346], [4.879, 5.311, 12.11], [8.765, 9.824, 6.278], [5.03, 0.634, 8.288], [2.208, 0.648, 5.522], [0.743, 7.01, 12.82], [5.795, 9.478, 12.416], [5.623, 7.049, 8.996], [8.137, 9.067, 11.158], [8.324, 1.813, 9.874], [8.962, 6.721, 6.47], [4.243, 7.384, 13.481], [8.94, 5.704, 7.749], [10.147, 10.12, 5.434], [2.99, 7.729, 12.505], [7.987, 1.631, 8.265], [7.657, 6.452, 5.499], [0.04, 3.918, 8.907], [5.44, 9.821, 7.396], [5.764, 9.775, 5.789], [8.961, 4.293, 8.546], [1.733, 8.284, 13.436], [6.716, 8.509, 11.554], [0.304, 1.288, 9.043], [3.611, 1.467, 5.87], [2.461, 5.691, 5.358], [5.492, 6.412, 13.128], [8.666, 0.412, 7.468], [8.103, 3.064, 10.922], [1.766, 6.825, 7.604], [0.9, 10.273, 9.088], [6.324, 6.992, 7.543], [8.289, 4.418, 9.976], [2.854, 3.872, 9.838], [6.371, 1.542, 8.338], [6.106, 6.777, 5.938], [10.097, 10.375, 12.322], [8.414, 3.063, 7.616], [5.112, 5.533, 5.534], [2.208, 10.473, 10.009], [1.471, 6.856, 5.995], [6.128, 8.074, 10.102], [10.378, 9.3, 9.847], [4.819, 0.511, 5.194], [4.293, 3.455, 10.369], [8.879, 8.308, 6.875], [5.716, 5.545, 9.646], [3.632, 4.993, 7.581], [3.628, 3.132, 5.548], [2.088, 6.44, 12.048], [1.66, 3.142, 10.781], [9.716, 9.183, 11.336], [6.787, 7.122, 12.491], [1.202, 9.896, 5.94], [1.726, 8.403, 5.461], [5.464, 4.473, 10.836], [1.096, 9.805, 7.545], [4.09, 7.516, 8.624], [7.354, 10.024, 5.462], [6.598, 3.492, 11.389], [2.344, 3.031, 8.539], [0.949, 2.705, 9.312], [10.402, 6.494, 5.728], [3.928, 9.28, 23.121], [9.185, 9.276, 23.133], [5.075, 0.527, 23.555], [2.78, 9.061, 19.089], [6.667, 3.852, 19.92], [0.148, 2.275, 21.737], [8.095, 7.32, 15.944], [5.4, 5.779, 21.736], [5.071, 4.03, 23.55], [0.74, 7.425, 15.997], [3.924, 5.777, 23.121], [7.931, 2.276, 21.55], [7.885, 9.47, 19.484], [1.266, 0.527, 22.019], [9.093, 3.945, 19.4], [0.058, 3.877, 18.043], [9.396, 6.211, 18.182], [7.873, 5.666, 19.304], [0.151, 9.277, 21.738], [7.926, 5.779, 21.55], [3.842, 4.241, 19.323], [2.778, 4.661, 14.61], [1.312, 4.053, 19.857], [1.26, 7.526, 22.015], [8.016, 2.152, 19.44], [2.61, 2.417, 19.446], [9.65, 8.947, 18.746], [2.634, 0.532, 23.494], [1.248, 5.558, 15.633], [10.328, 7.522, 23.548], [2.561, 5.869, 19.346], [5.07, 7.528, 23.552], [7.043, 7.571, 19.692], [6.495, 5.376, 17.836], [7.889, 0.528, 23.512], [5.451, 3.68, 18.283], [3.925, 2.277, 23.123], [7.271, 9.856, 17.57], [2.674, 5.774, 21.532], [4.221, 1.867, 18.507], [1.262, 4.025, 22.016], [2.679, 9.288, 21.534], [4.834, 3.233, 16.406], [5.406, 9.28, 21.742], [0.12, 0.362, 18.322], [4.268, 9.702, 17.801], [2.631, 4.029, 23.49], [9.182, 2.273, 23.133], [0.146, 5.774, 21.733], [1.71, 5.229, 17.587], [7.885, 7.528, 23.507], [6.516, 4.028, 22.032], [10.328, 4.024, 23.551], [1.716, 0.488, 19.827], [2.678, 2.275, 21.532], [0.468, 1.57, 14.176], [2.632, 7.529, 23.484], [1.539, 9.537, 17.67], [9.59, 7.936, 16.968], [1.275, 2.226, 17.956], [9.18, 5.774, 23.132], [9.291, 0.613, 19.832], [7.884, 4.027, 23.506], [7.934, 9.285, 21.551], [4.687, 0.847, 16.767], [10.332, 0.524, 23.554], [1.544, 7.544, 19.891], [6.52, 0.529, 22.036], [10.264, 4.387, 16.1], [5.405, 2.278, 21.743], [6.515, 7.528, 22.033], [3.354, 0.889, 15.431], [9.23, 1.489, 13.317], [4.613, 4.024, 14.703], [0.152, 5.932, 13.83], [9.311, 1.983, 17.713], [5.875, 5.574, 14.482], [5.842, 7.764, 17.206], [3.774, 7.252, 18.64], [4.82, 2.635, 13.398], [6.129, 0.425, 15.265], [2.275, 2.422, 13.089], [6.765, 2.109, 17.722], [7.982, 0.912, 16.402], [7.425, 1.168, 12.497], [1.385, 10.043, 15.174], [6.716, 0.585, 19.981], [9.693, 10.167, 16.394], [5.668, 0.795, 13.275], [8.401, 5.132, 14.793], [8.257, 2.239, 14.958], [9.213, 3.103, 12.09]]}, "run_times": ["melt and quench of 2 cells with the learned potential PET-MAD, 64 runs (164 atoms): 2,154 to 6,388 s each on 4 vCPUs (AMD EPYC, Intel Xeon).", "r²SCAN relaxation, 127 runs (164 atoms): 113 to 1,072 s each on 16 vCPUs (AMD EPYC, Intel Xeon).", "HSE06 single point, 3 runs (164 atoms): 432 to 1,224 s each on 16 vCPUs (AMD EPYC, Intel Xeon)."]}